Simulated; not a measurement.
{"formula": "MgZnMnO4", "space_group": "Imma", "property": "band gap and magnetic moments under pressure", "method": {"name": "r²SCAN+U (U = 1.7 eV on Mn), from cells of slightly less and more volume with the shape and atoms relaxed, at 0 K", "program": "dft", "known_error": "In our tests of r²SCAN on nine mostly stiff crystals without moments, the gap's dE/d ln V was on average 1.0 eV from the measured one and its dE/dP 7 meV per GPa, though a soft crystal's error per GPa can be many times that, and those tests say nothing of a magnet's slopes."}, "notes": ["The remaining notes are on the crystal's structure and ground state.", "In our tests on oxides, the gap in r²SCAN with a U missed measured ones by 0.5 eV on average, and was about as often too wide as too narrow.", "r²SCAN+U can choose the wrong magnetic order, or give one to a crystal that really has none."], "structure": {"cell": {"a": 5.843, "b": 5.84, "c": 8.369}, "sites": [["Mg", "4a", 0, 0, 0], ["Zn", "4e", 0, 0.25, 0.6084], ["Mn", "4c", 0.25, 0.25, 0.25], ["O", "8h", 0, 0.0298, 0.2486], ["O", "8i", 0.2342, 0.25, 0.0254]], "relaxed_in": "r²SCAN+U (U = 1.7 eV on Mn)", "starting_structure": "a guess, made by putting other elements into another crystal's structure, and relaxing or resizing it with learned potentials"}, "values": {"gap_slope_with_pressure_meV_per_GPa": 12.2, "gap_slope_with_log_volume_eV": -2.06, "least_direct_gap_slope_with_log_volume_eV": -3.0, "log_moment_slope_with_log_volume": 0.46, "hydrostatic_bulk_modulus_GPa": 168}, "ground_state": {"method": "r²SCAN+U", "program": "dft", "energy_above_hull_meV_per_atom": 0, "band_gap_eV": 1.69, "magnetic_order": "antiferromagnetic"}, "notes_on_the_results": {"notes": ["With 2% less and more volume (steps of 0.02 in ln V), and the shape and atoms relaxed, in the same magnetic order, the pressure changes by +3.53 and −3.21 GPa, which is a bulk modulus of 168 GPa. Each 1% of volume changes a by 0.30%, b by 0.38% and c by 0.32%.", "The r²SCAN+U gap changes by +43 meV when squeezed and by −39 meV when stretched, so dE/d ln V is −2.06 eV and dE/dP is 12.2 meV per GPa.", "The least direct gap changes by +62 meV when squeezed and by −58 meV when stretched, so its dE/d ln V is −3.00 eV and its dE/dP is 17.8 meV per GPa.", "The integral of the spin density's size, which is 0.49 μB per atom, changes by −0.90% when squeezed and by +0.95% when stretched, so d ln m/d ln V is 0.46."]}, "run_times": {"this_property": ["r²SCAN+U relaxation in a fixed cell, 6 runs (28 atoms, 150 k-points, spin-polarised): from 28 s (3 steps) to 54 s (4 steps) on 16 vCPUs (AMD EPYC), summing to 3.7 min.", "r²SCAN+U single point with band energies, 3 runs (28 atoms, 150 k-points, bands at 50 k-points, spin-polarised): 24 to 32 s each on 16 vCPUs (AMD EPYC), summing to 80 s.", "Together these used 81 vCPU-minutes."]}}